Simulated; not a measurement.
{"formula": "MnPd3Al", "space_group": "Cmcm", "property": "electric field gradients and quadrupole couplings", "method": {"name": "r²SCAN", "program": "our DFT code", "known_error": "In our tests on 74 crystals, none a known magnet or with a U, 83 quadrupole couplings lay typically 10% from the measured ones, but small ones can be far off, and in four salts with nearly degenerate d orbitals Fe's Mössbauer splittings were mostly 1.6 to 3 times too large."}, "notes": ["The gradients are for atoms at rest. Vzz is the tensor's principal value of largest size. A coupling is the size of eQVzz/h, for the isotope's tabulated quadrupole moment Q (Stone, IAEA, INDC(NDS)-0833, 2021). A site's number counts its element's sites in the structure's order.", "The gradients are those of the magnetic state, whose order, uneven filling of the orbitals or slight distortion can give a site a gradient or an asymmetry that the structure's symmetry forbids. Where it makes a site's atoms differ, the largest is given. An NQR line leaves out the hyperfine field of that order, which would split it.", "The remaining notes are on the crystal's structure and ground state.", "r²SCAN can give a metal moments that are too large, or that the real one lacks, and can choose the wrong order."], "caution": "Some of these results are doubtful; see the notes after them.", "values": {"sites": {"Mn": {"Vzz_1e21_V_per_m2": 0.64, "asymmetry": 0.61, "isotope": "55Mn", "quadrupole_coupling_size_MHz": 5.12, "highest_NQR_line_MHz": 1.44}, "Pd1": {"Vzz_1e21_V_per_m2": -1.0, "asymmetry": 0.92, "isotope": "105Pd", "quadrupole_coupling_size_MHz": 16.0, "highest_NQR_line_MHz": 4.29}, "Pd2": {"Vzz_1e21_V_per_m2": -1.83, "asymmetry": 0.34, "isotope": "105Pd", "quadrupole_coupling_size_MHz": 29.2, "highest_NQR_line_MHz": 8.56}, "Pd3": {"Vzz_1e21_V_per_m2": -0.83, "asymmetry": 0.12, "isotope": "105Pd", "quadrupole_coupling_size_MHz": 13.3, "highest_NQR_line_MHz": 3.98}, "Al": {"Vzz_1e21_V_per_m2": 0.36, "asymmetry": 0.27, "Vzz_axis": "along b", "isotope": "27Al", "quadrupole_coupling_size_MHz": 1.29, "highest_NQR_line_MHz": 0.382}}}, "structure": {"cell": {"a": 4.288, "b": 15.927, "c": 4.274}, "sites": [["Mn", "4c", 0, 0.15, 0.25], ["Pd", "4c", 0, 0.5591, 0.25], ["Pd", "4c", 0, 0.7498, 0.25], ["Pd", "4c", 0, 0.9415, 0.25], ["Al", "4c", 0, 0.3522, 0.25]], "relaxed_in": "r²SCAN", "starting_structure": "a calculated one from the Alexandria database"}, "ground_state": {"method": "r²SCAN", "program": "our DFT code", "energy_above_hull_meV_per_atom": 60, "magnetic_order": "antiferromagnetic"}, "notes_on_the_results": {"notes": ["At Al, a coarser mesh of k-points changes the gradient by 6%.", "By Löwdin's projections, Al's p orbital along the axis of Vzz holds 0.80 electrons, and the two across it 0.82 each on average. These counts move charge from anions to cations, so they compare only between sites with like neighbours, and to about 0.03 electron. In our tests an imbalance of under 0.2 electron followed the gradient poorly.", "The gradient at Pd1, Pd2 and Pd3 is what is left of large parts that cancel. In our repeats of gradients over 0.3 × 10²¹ V/m² that passed our other checks, our DFT code's and VASP's sizes differed by over a quarter at 3 of 36 sites of Pd and 12 of 55 of Pt.", "At Mn, Pd1, Pd2 and Pd3, a coarser mesh of k-points may change the gradient by up to a quarter, or by 0.04 × 10²¹ V/m² where it is small.", "Where the asymmetry is near 1, Vzz's sign and axis say little.", "The remaining notes are on the crystal's structure and ground state.", "A non-collinear magnetic order, of which none was calculated, is likely to be lower.", "In its magnetic order, a distortion shifts atoms by up to 0.01 Å, which is averaged out in the structure that is given."]}, "run_times": {"this_property": ["Our DFT code, r²SCAN single point with electric field gradients, 2 runs (20 atoms, spin-polarised): 1.9 min (300 k-points) and 3.3 min (660 k-points) on 16 vCPUs.", "Our DFT code, r²SCAN single point (20 atoms, 288 k-points, spin-polarised): 1.8 min on 16 vCPUs (AMD EPYC).", "Together these used 1.9 vCPU-hours."]}}